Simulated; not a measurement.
{"material": "amorphous SiO₂/largely crystalline HfO₂ with an oxide layer of 75% Li and 25% Ta", "family": "dipole layers between amorphous silica and largely crystalline hafnia", "design": {"dopant": "Ta", "codopant": "Li", "share": 75}, "added_cations_1e14_per_cm2": {"Li": 5.44, "Ta": 1.81}, "method": "Learned potentials made this structure. NEP89 quenched the two films, and PET-MAD relaxed them, and then, with every mass set to 25 u, melted the middle of the stack at 5000 K, held it at 3200 K for 4.5 ps, cooled it to 1400 K in 9 ps and then to 100 K, and relaxed it. r²SCAN at 500 eV (PAW, Γ point, dipole correction) then relaxed it for up to 12 steps, towards 0.12 eV/Å. Atoms tagged 0 stayed where the potentials put them, and those tagged 2 moved as one body. The undoped stacks' and crystalline oxides' values were calculated beforehand in the DFT code, with the same PAW files. A threshold shift is the vacuum step of a blank, which is the same stack with a layer of HfO₂, less this stack's.", "check_against_measurements": "This method missed its check: for six elements, differences between mean shifts were 0.32 V off, where 0.25 was allowed and predicting no change gives 0.44. That supports a large change's direction, and not its size. The other quantities are unchecked. No measured shift was compared for Li.", "limits": "There is no silicon channel, gate metal or fixed charge, and the layer was put at the interface by hand. The potentials have no explicit long-range electrostatics. PET-MAD's energies favour large dipoles more than r²SCAN's do, so it probably exaggerates differences between layers. The slab's free faces can set its gap. The melt's height is fixed by an assumed volume for each oxide, which the added thickness mostly repeats.", "note": "This is one small glass. Its step scatters from glass to glass by 0.6 to 1.2 V, depending on the layer, so only the mean of many is a prediction. A state's shares are as the DFT code divides it among the atoms, and another division would give other shares.", "zero_of_the_shifts": "The blank only adds HfO₂ to HfO₂, which should shift nothing, yet its vacuum step lies 0.26 ± 0.05 V from that of the stack with no layer, for an unknown cause. So the zero of these shifts is unsure by about that much, and those from the blank were mostly more negative than the measured ones.", "threshold_shift_of_all_cells_V": {"mean": -0.899, "standard_error": 0.077, "cells": 127, "mean_from_the_stack_with_no_layer": -0.644}, "r2SCAN": {"vacuum_step_hafnia_less_silica_eV": -0.441, "slab_gap_eV": 3.949, "highest_filled_state_shares": {"Si": 0.0, "O": 0.94, "Hf": 0.05, "Ta": 0.0, "Li": 0.0}, "lowest_empty_state_shares": {"Si": 0.31, "O": 0.58, "Hf": 0.01, "Ta": 0.06, "Li": 0.03}, "threshold_shift_V": -1.354, "largest_force_left_eV_per_angstrom": 0.079, "dopants": {"Li": {"effective_coordination_number": 3.1, "oxygen_bond_angstrom": 1.954, "share_of_its_oxygens_on_Si": 0.53, "share_of_its_oxygens_on_Hf": 0.47}, "Ta": {"effective_coordination_number": 4.95, "oxygen_bond_angstrom": 1.949, "share_of_its_oxygens_on_Si": 0.64, "share_of_its_oxygens_on_Hf": 0.27}}, "Si_O_Si_bridges": 37, "oxygens_on_one_Si": 21, "O_O_bonds": 0}, "structure_from_the_learned_potentials": {"cell_angstrom": [10.5, 10.5, 28.0], "elements": "Si O O Si O O Si O O O O O O O O O O O Si Si O Si O O O O Si Si O O Si O O Si Si O Si O Si Si O O O O Si Si O O O O O O O Si Si O O O Si Si Si O O Si O O O Si O O O Si O O O O Hf O O O O Hf O O O O Hf O O O O O O Hf O Hf O O Hf O O O O Hf Hf Hf Hf Hf O Hf Hf Hf Hf O Hf Hf Hf O Hf O O O O Hf O Hf O O O O O O O O O O Hf O O Hf O Hf O O Ta Li Li O O O O Li Li O Ta O Li Li O O", "tags": "0010011010001101100100001001101110110010011110000110110111001001011101011112112111121122221212222122122211212111212211221112211122121222112221121111111111111111", "positions_angstrom": [[9.808, 4.388, 5.975], [6.827, 3.411, 7.768], [1.52, 9.614, 10.578], [0.954, 9.727, 6.422], [6.502, 7.398, 5.426], [5.023, 6.989, 9.821], [2.983, 4.499, 9.217], [2.878, 5.903, 8.33], [8.506, 7.835, 9.717], [0.759, 0.532, 5.436], [5.803, 4.938, 5.978], [9.678, 7.114, 7.43], [5.717, 6.738, 14.956], [3.926, 7.242, 12.364], [9.866, 4.404, 7.589], [3.097, 8.437, 8.986], [2.496, 8.368, 15.252], [4.779, 7.23, 7.263], [6.358, 0.833, 6.41], [8.366, 9.345, 10.448], [8.28, 4.0, 5.58], [10.03, 7.358, 5.867], [0.396, 3.266, 5.482], [7.738, 0.859, 7.309], [6.181, 4.201, 10.351], [0.888, 8.255, 5.741], [6.811, 3.658, 6.172], [0.494, 10.051, 11.754], [4.226, 9.592, 11.047], [4.859, 0.7, 7.126], [0.037, 3.838, 8.907], [6.195, 5.163, 19.232], [7.57, 2.885, 11.981], [3.263, 0.778, 7.56], [5.795, 3.321, 8.991], [3.036, 4.658, 10.781], [3.914, 7.117, 8.606], [10.159, 9.804, 7.444], [6.135, 2.746, 11.237], [6.037, 6.415, 6.621], [4.265, 3.652, 8.587], [0.134, 7.515, 15.186], [6.067, 1.903, 9.794], [1.602, 3.689, 8.784], [6.705, 7.446, 13.838], [0.844, 1.93, 6.287], [7.196, 6.24, 7.78], [6.655, 10.052, 5.429], [10.175, 5.834, 5.3], [4.21, 4.363, 14.572], [9.766, 3.857, 10.232], [2.39, 1.992, 6.85], [0.358, 1.172, 11.658], [2.622, 4.317, 14.62], [7.415, 8.677, 5.823], [9.533, 9.351, 11.574], [9.437, 9.645, 15.662], [3.183, 0.645, 9.174], [9.21, 0.554, 7.956], [8.287, 7.394, 8.198], [9.16, 8.05, 15.634], [6.299, 2.237, 5.565], [8.869, 8.301, 5.179], [3.01, 9.715, 9.984], [10.222, 1.77, 7.487], [9.331, 3.523, 13.632], [6.863, 9.411, 11.009], [7.797, 3.047, 13.61], [7.6, 8.695, 7.466], [8.843, 0.118, 9.471], [2.43, 9.941, 7.09], [1.645, 6.969, 15.483], [6.859, 2.708, 18.922], [7.92, 1.006, 17.228], [6.627, 7.862, 18.687], [6.302, 8.952, 22.81], [1.698, 3.724, 17.901], [0.688, 8.77, 18.097], [2.803, 8.955, 22.812], [2.054, 5.85, 14.381], [8.666, 7.699, 17.147], [7.647, 9.468, 17.927], [6.557, 9.558, 16.245], [4.548, 6.549, 20.807], [1.088, 9.565, 13.162], [1.686, 0.438, 16.66], [4.546, 2.551, 22.384], [9.8, 6.513, 22.769], [1.05, 9.274, 20.998], [2.8, 3.7, 22.821], [4.586, 5.008, 17.206], [6.297, 1.258, 22.754], [1.598, 6.212, 16.914], [2.8, 10.389, 21.278], [1.042, 1.304, 20.799], [6.302, 10.39, 21.282], [4.546, 1.299, 20.798], [6.721, 6.835, 12.341], [9.801, 10.393, 21.284], [9.802, 8.957, 22.816], [0.084, 2.515, 18.33], [4.551, 9.272, 20.992], [8.05, 1.302, 20.802], [4.552, 7.805, 22.388], [1.091, 0.157, 18.471], [8.63, 1.935, 18.823], [1.047, 2.551, 22.389], [4.589, 8.913, 15.311], [6.295, 3.7, 22.811], [1.196, 6.98, 18.767], [7.808, 6.214, 18.511], [0.404, 2.508, 13.079], [8.053, 7.806, 22.389], [9.803, 5.712, 19.03], [6.298, 5.14, 21.287], [2.799, 5.141, 21.294], [4.488, 8.934, 18.849], [4.488, 0.379, 15.44], [1.051, 7.808, 22.393], [9.798, 1.261, 22.759], [2.098, 3.552, 13.27], [2.955, 10.321, 19.147], [2.992, 7.678, 19.183], [9.8, 5.143, 21.295], [8.053, 6.552, 20.806], [0.833, 9.968, 15.087], [0.496, 1.312, 14.515], [6.175, 10.275, 19.104], [8.051, 4.026, 21.001], [8.054, 9.274, 20.996], [2.461, 5.107, 19.135], [2.8, 6.512, 22.765], [9.487, 0.032, 19.083], [2.796, 1.258, 22.749], [1.049, 4.027, 21.006], [6.303, 6.51, 22.759], [6.407, 1.094, 15.822], [5.677, 2.834, 16.53], [4.545, 4.023, 20.996], [8.048, 2.554, 22.388], [9.797, 3.702, 22.821], [5.138, 3.476, 18.463], [3.248, 2.607, 18.209], [1.046, 6.554, 20.811], [5.296, 7.91, 11.46], [2.724, 5.91, 12.158], [4.089, 6.178, 18.631], [2.0, 3.595, 15.924], [7.302, 5.26, 16.813], [7.455, 1.612, 14.271], [4.429, 8.192, 17.075], [3.544, 3.324, 12.037], [8.143, 4.486, 10.913], [6.867, 4.172, 14.268], [5.779, 4.888, 15.709], [5.001, 2.207, 12.164], [5.508, 0.298, 11.703], [3.199, 1.599, 16.355], [8.174, 7.56, 14.466], [5.829, 8.828, 13.594]]}, "structure_after_r2SCAN": {"cell_angstrom": [10.5, 10.5, 28.0], "elements": "Si O O Si O O Si O O O O O O O O O O O Si Si O Si O O O O Si Si O O Si O O Si Si O Si O Si Si O O O O Si Si O O O O O O O Si Si O O O Si Si Si O O Si O O O Si O O O Si O O O O Hf O O O O Hf O O O O Hf O O O O O O Hf O Hf O O Hf O O O O Hf Hf Hf Hf Hf O Hf Hf Hf Hf O Hf Hf Hf O Hf O O O O Hf O Hf O O O O O O O O O O Hf O O Hf O Hf O O Ta Li Li O O O O Li Li O Ta O Li Li O O", "tags": "0010011010001101100100001001101110110010011110000110110111001001011101011112112111121122221212222122122211212111212211221112211122121222112221121111111111111111", "positions_angstrom": [[9.808, 4.388, 5.975], [6.827, 3.411, 7.768], [1.524, 9.64, 10.606], [0.954, 9.727, 6.422], [6.502, 7.398, 5.426], [5.012, 7.028, 9.835], [2.994, 4.516, 9.236], [2.878, 5.903, 8.33], [8.543, 7.834, 9.711], [0.759, 0.532, 5.436], [5.803, 4.938, 5.978], [9.678, 7.114, 7.43], [5.845, 6.719, 15.033], [3.944, 7.242, 12.384], [9.866, 4.404, 7.589], [3.059, 8.423, 8.969], [2.611, 8.36, 15.311], [4.779, 7.23, 7.263], [6.358, 0.833, 6.41], [8.403, 9.344, 10.44], [8.28, 4.0, 5.58], [10.03, 7.358, 5.867], [0.396, 3.266, 5.482], [7.738, 0.859, 7.309], [6.2, 4.286, 10.33], [0.888, 8.255, 5.741], [6.811, 3.658, 6.172], [0.509, 10.053, 11.811], [4.243, 9.572, 11.004], [4.859, 0.7, 7.126], [0.034, 4.093, 8.986], [6.355, 5.12, 19.323], [7.627, 3.068, 12.028], [3.263, 0.778, 7.56], [5.81, 3.364, 9.008], [3.071, 4.697, 10.795], [3.914, 7.117, 8.606], [10.159, 9.804, 7.444], [6.198, 2.886, 11.292], [6.037, 6.415, 6.621], [4.265, 3.652, 8.587], [0.249, 7.478, 15.252], [6.132, 1.975, 9.852], [1.57, 3.746, 8.848], [6.792, 7.401, 13.867], [0.844, 1.93, 6.287], [7.196, 6.24, 7.78], [6.655, 10.052, 5.429], [10.175, 5.834, 5.3], [4.337, 4.351, 14.678], [9.746, 4.306, 10.282], [2.39, 1.992, 6.85], [0.394, 1.182, 11.76], [2.75, 4.308, 14.699], [7.415, 8.677, 5.823], [9.549, 9.362, 11.582], [9.55, 9.611, 15.697], [3.205, 0.628, 9.175], [9.21, 0.554, 7.956], [8.287, 7.394, 8.198], [9.258, 8.015, 15.664], [6.299, 2.237, 5.565], [8.869, 8.301, 5.179], [2.994, 9.691, 9.979], [10.222, 1.77, 7.487], [9.458, 3.471, 13.722], [6.88, 9.421, 10.934], [7.9, 3.083, 13.662], [7.6, 8.695, 7.466], [8.858, 0.122, 9.471], [2.43, 9.941, 7.09], [1.771, 6.956, 15.556], [6.99, 2.653, 19.021], [8.042, 0.986, 17.293], [6.777, 7.829, 18.759], [6.45, 8.897, 22.902], [1.835, 3.685, 17.977], [0.818, 8.709, 18.21], [2.952, 8.9, 22.904], [2.186, 5.844, 14.448], [8.771, 7.67, 17.176], [7.773, 9.442, 17.969], [6.691, 9.549, 16.271], [4.696, 6.494, 20.9], [1.094, 9.52, 13.202], [1.808, 0.349, 16.75], [4.695, 2.496, 22.476], [9.948, 6.458, 22.861], [1.198, 9.219, 21.091], [2.948, 3.645, 22.914], [4.738, 4.994, 17.321], [6.446, 1.204, 22.847], [1.752, 6.204, 16.984], [2.949, 10.334, 21.371], [1.19, 1.248, 20.891], [6.45, 10.335, 21.374], [4.694, 1.244, 20.891], [6.77, 6.8, 12.354], [9.95, 10.338, 21.377], [9.95, 8.902, 22.909], [0.223, 2.472, 18.414], [4.699, 9.217, 21.085], [8.199, 1.248, 20.895], [4.7, 7.75, 22.481], [1.224, 0.095, 18.561], [8.77, 1.884, 18.908], [1.196, 2.496, 22.481], [4.741, 8.934, 15.387], [6.443, 3.645, 22.904], [1.349, 6.924, 18.86], [7.948, 6.185, 18.598], [0.544, 2.473, 13.216], [8.201, 7.751, 22.482], [9.951, 5.684, 19.104], [6.446, 5.085, 21.38], [2.947, 5.086, 21.387], [4.624, 8.901, 18.942], [4.628, 0.394, 15.524], [1.199, 7.752, 22.486], [9.946, 1.206, 22.852], [2.216, 3.567, 13.333], [3.085, 10.269, 19.239], [3.149, 7.626, 19.265], [9.948, 5.088, 21.388], [8.202, 6.496, 20.899], [0.956, 9.897, 15.159], [0.706, 1.268, 14.62], [6.322, 10.232, 19.173], [8.199, 3.97, 21.094], [8.202, 9.219, 21.089], [2.603, 5.048, 19.223], [2.949, 6.457, 22.857], [9.606, -0.017, 19.153], [2.944, 1.203, 22.842], [1.198, 3.972, 21.099], [6.452, 6.455, 22.852], [6.553, 1.103, 15.87], [5.858, 2.84, 16.609], [4.694, 3.968, 21.089], [8.196, 2.499, 22.481], [9.946, 3.647, 22.913], [5.287, 3.436, 18.56], [3.388, 2.57, 18.252], [1.194, 6.499, 20.903], [5.315, 7.924, 11.508], [2.71, 5.897, 12.24], [4.258, 6.118, 18.808], [2.102, 3.583, 15.987], [7.44, 5.235, 16.899], [7.543, 1.634, 14.28], [4.554, 8.232, 17.142], [3.576, 3.376, 12.043], [8.1, 4.858, 11.066], [7.012, 4.216, 14.352], [5.908, 4.877, 15.819], [5.038, 2.324, 12.157], [5.574, 0.409, 10.943], [3.305, 1.543, 16.44], [8.279, 7.541, 14.473], [5.903, 8.77, 13.613]]}, "run_times": ["melt and quench of 2 cells with the learned potential PET-MAD, 64 runs (160 atoms): 2,686 to 5,239 s each on 4 vCPUs (AMD EPYC, Intel Xeon).", "r²SCAN relaxation, 127 runs (160 atoms): 99 to 911 s each on 16 vCPUs (AMD EPYC, Intel Xeon).", "HSE06 single point, 3 runs (160 atoms): 622 to 738 s each on 16 vCPUs (Intel Xeon)."]}